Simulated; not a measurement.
{"formula": "BaNiF4", "space_group": "Cmc2_1", "property": "the electronic and static permittivities, Born charges and optical vibrations at Γ", "method": {"name": "the dielectric response, starting from the crystal as relaxed in HSE06+D3", "program": "our DFT code", "as_run": ["Our DFT code calculated the response to a field and the vibrations at Γ by perturbation theory in HSE06+D3, for the relaxed crystal, in its magnetic order and averaged over that order's domains. The force constants come from a coarser k-mesh than usual, on which soft polar vibrations come out too soft."], "in_general": "Perturbation theory gives the electronic permittivity and, except in most magnets, the Born charges. Where it can't take the ground state's functional, another stands in. Harmonic vibrations give the ions' part. Against measurements, r²SCAN's electronic permittivity was typically 5% off (HSE06's 2%), at worst 31% high or 66% low, and the top frequency 3%. Across 120 crystals, r²SCAN's static permittivity was typically 4% off below 20, and 21% above. Our DFT code gives the electrons' response and force constants. A repeat uses VASP. Our own scripts take slopes where runs give only forces or Berry phases, impose symmetry and sum rules, find the modes, and apply Gonze and Lee's formulas."}, "notes": ["Our DFT code calculated the response to a field and the vibrations at Γ by perturbation theory in HSE06+D3, for the relaxed crystal, in its magnetic order and averaged over that order's domains. The force constants come from a coarser k-mesh than usual, on which soft polar vibrations come out too soft."], "caution": "Some of these results are doubtful; see the notes after them.", "structure": {"cell": {"a": 4.137, "b": 14.456, "c": 5.788}, "sites": [["Ba", "4a", 0, 0.1464, 0], ["Ni", "4a", 0, 0.4123, 0.0398], ["F", "4a", 0, 0.081, 0.5453], ["F", "4a", 0, 0.3012, 0.2375], ["F", "4a", 0, 0.3335, 0.7663], ["F", "4a", 0, 0.4736, 0.354]], "relaxed_in": "HSE06+D3", "starting_structure": "a measured one from the Crystallography Open Database"}, "values": {"electronic_permittivity": null, "static_permittivity": null, "refractive_index": null, "birefringence": null, "lowest_optical_vibration_at_Γ_in_cm⁻¹": null, "highest_vibration_at_Γ_without_the_longitudinal_shift_in_cm⁻¹": null, "highest_vibration_at_Γ_with_the_longitudinal_shift_in_cm⁻¹": null}, "notes_on_the_results": {"notes": ["This tool's values are printed only as calculated, and are too unsure to count as results. It has a soft vibration that may be polar, which may need a finer k-mesh than is used for a cell of this size.", "Electronic permittivity ε∞, with the ions held: 2.45 along a, 2.32 along b and 2.41 along c, with a mean of 2.39. Well below the gap and above the vibrations, the mean gives a refractive index of 1.547, and the birefringence is 0.041.", "Born charges in e, as means over directions: Ba +2.67 (principal values +2.34, +2.79 and +2.87), Ni +2.12, F1 −1.19 (principal values −1.74, −1.04 and −0.77), F2 −1.23, F3 −1.22 (principal values −1.45, −1.23 and −0.97), F4 −1.16 (principal values −1.61, −0.93 and −0.92). For a shift and a field along c they are +2.68, +2.20, −1.02, −1.19, −1.41 and −1.27.", "The static permittivity is too unsure to count as a result. It rests on a soft polar vibration, at about 52 cm⁻¹, which may need a finer k-mesh than this calculation has. As calculated, the static permittivity would be 7.77 along a, 14.8 along b and 8.07 along c, with a mean of 10.2. The polar vibrations' mean frequency, weighted by what each adds and taken over inverse squares, is only roughly 76 cm⁻¹.", "Optical vibrations at Γ, without the longitudinal shift, run from 52 to 508 cm⁻¹, and number 33. The lowest one's kinetic energy is 60% Ba and 31% F, and the highest one's 95% F. With the field that a long polar wave brings, the highest frequency in any direction is 527 cm⁻¹, and that vibration's kinetic energy is 84% F and 16% Ni."], "on_the_method": {"caveats": ["This tool's values are printed only as calculated, and are too unsure to count as results. It has a soft vibration that may be polar, which may need a finer k-mesh than is used for a cell of this size.", "The static permittivity is too unsure to count as a result. It rests on a soft polar vibration, at about 52 cm⁻¹, which may need a finer k-mesh than this calculation has."]}}, "run_times": {"this_calculation": ["Our DFT code, HSE06+D3 DFPT Γ-point phonons with their ground state (24 atoms, 12 k-points, spin-polarised): 1.9 h on 32 vCPUs (AMD EPYC).", "Our DFT code, HSE06 single point (24 atoms, 8 k-points, spin-polarised): 26 s on 16 vCPUs (AMD EPYC).", "Our DFT code, HSE06 DFPT permittivity and Born charges with their ground state (24 atoms, 8 k-points, spin-polarised): 31 min on 16 vCPUs (Intel Xeon).", "Together these used 69 vCPU-hours."]}}